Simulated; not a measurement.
{"formula": "Rb2CaMnF6", "space_group": "Fm-3m", "property": "lattice thermal conductivity", "of": {"temperature_K": 300}, "method": {"name": "the phonons' Boltzmann equation with three-phonon, four-phonon and isotope scattering but none by spins, and wave-like tunnelling between branches, on forces from r²SCAN+U", "program": "The DFT code, phono3py 4.13 and FourPhonon 1.3, with our own scripts for the force constants", "known_error": "In our tests near 300 K, some in PBEsol, crystals that were too anharmonic for this method or had imaginary modes came out at 0.3 to 4 times the measured value."}, "notes": ["The crystal is taken as perfectly ordered, and any mixing of its elements on one kind of site, as in a solid solution, would usually lower the conductivity, and greatly if their masses differ widely.", "The forces are those of the ferromagnetic state that was calculated, at 0 K. Heat that the spins carry is left out, and so is their scattering of phonons. That scattering would lower the lattice's part, above all where the spins are disordered. In our test at 300 K, MnF₂, MnO and MnTe, and NiO and Fe₂O₃ with a U, came out at 0.7 to 1.4 times their measured conductivities, but Cr₂O₃ at 3.4 times.", "Wavevectors q are in the reciprocal axes of the conventional cell.", "The remaining notes are on the crystal's structure and ground state.", "In our tests on five chlorides and bromides, the gap in r²SCAN with a U was up to 1.5 eV too narrow. We have tested no fluoride, whose gap may be several eV too narrow.", "r²SCAN+U can choose the wrong magnetic order, or give one to a crystal that really has none."], "caution": "Some of these results are doubtful; see the notes after them.", "structure": {"cell": {"a": 8.684}, "sites": [["Rb", "8c", 0.25, 0.25, 0.25], ["Ca", "4a", 0, 0, 0], ["Mn", "4b", 0.5, 0.5, 0.5], ["F", "24e", 0.2564, 0, 0]], "relaxed_in": "r²SCAN+U (U = 1.7 eV on Mn)", "starting_structure": "a calculated one from the Alexandria database"}, "values": {"conductivity_W_per_m_K": null}, "ground_state": {"method": "r²SCAN+U", "program": "dft", "energy_above_hull_meV_per_atom": 0, "magnetic_order": "ferromagnetic", "kind_of_order_is_decided_in_this_method": false}, "notes_on_the_results": {"notes": ["The conductivity isn't settled, since at 300 K the calculated widths of its phonons are on average 12.7% of their frequencies, and we trust this perturbation theory only up to 8%. Without four-phonon scattering, whose calculated rates are unsure once they are so high, the mean width would be 6.2%. The fitted force constants give no imaginary phonon.", "The solution itself came to 1.54 W/(m K), as a mean over directions. That and the figures below may be far off, and count as no values. In our tests, crystals that were too anharmonic mostly came out at 0.4 to 0.9 times their measured conductivities, but CuI at 4 times. The force constants were fitted to the forces in 52 randomly displaced supercells, with Born charges found by perturbation theory with PBEsol+U, on the crystal as relaxed in that, with a U of 3.9 eV on Mn.", "The heat capacity is 2.30 MJ/(m³ K). In displacements as large as classical thermal motion's, the cubic forces are 24% of the harmonic ones. The strongest bonds set that figure, which says little of a loosely held atom. Over all the modes, most of which carry little heat, the phonons' widths are on average 12.7% of their frequencies, and would be 6.2% without four-phonon scattering. Four-phonon collisions make 33% of the scattering of those that carry the heat.", "Half of the heat is carried by phonons below 176 cm⁻¹, and nine tenths below 288, in a spectrum that reaches 498. Half is carried by free paths of over 1.5 nm, in modes that hold 7.0% of the heat capacity. Half is carried by phonons that are faster than 2.4 km/s, and half by those that live longer than 0.54 ps. These medians follow whichever modes still carry the heat, so more scattering can raise them.", "By frequency, in steps of 50 cm⁻¹ from zero, the shares of the heat are 23, 14, 9, 17, 17, 13, 2 and 4%, with 1% above 400. By branch, counted from the lowest at each wavevector, the first 6 carry 12, 13, 3, 2, 1 and 1%, and the other 24 together 68%.", "These are the 8 modes with the largest shares of the heat on this mesh of 729 wavevectors, each with its number of equivalent wavevectors, its frequency, speed and lifetime, and their joint share: branch 1 at q = (1/9, 1/9, 1/9), ×8, 22 cm⁻¹, 2.9 km/s, 9.0 ps, 3.5%; branch 2 at q = (1/9, 1/9, 1/9), ×8, 22 cm⁻¹, 2.9 km/s, 9.0 ps, 3.5%; branch 2 at q = (1/3, 1/9, 1/9), ×24, 38 cm⁻¹, 2.5 km/s, 3.6 ps, 2.2%; branch 3 at q = (1/9, 1/9, 1/9), ×8, 36 cm⁻¹, 4.5 km/s, 1.8 ps, 1.7%; branch 1 at q = (1/3, 1/9, 1/9), ×24, 36 cm⁻¹, 2.3 km/s, 3.0 ps, 1.6%; branch 2 at q = (2/9, 2/9, 0), ×12, 37 cm⁻¹, 2.5 km/s, 4.7 ps, 1.6%; branch 22 at q = (7/9, 1/3, 1/9), ×48, 252 cm⁻¹, 4.1 km/s, 0.62 ps, 1.6%; branch 22 at q = (5/9, 1/3, 1/9), ×48, 248 cm⁻¹, 4.0 km/s, 0.60 ps, 1.5%. The modes nearest Γ also stand for the longer waves that the mesh misses, so their shares, and those of the lowest frequencies, depend on the mesh. The four-phonon rates are sampled at random, so the lifetime and share of a mode that is scattered mostly that way can be far off.", "It would be 57% higher without four-phonon scattering, the same with one isotope of each element, and 1% lower by relaxation times, which treat every collision as resisting the flow. Tunnelling between modes gives 30% of it, or 0.46 W/(m K), which is left out of the shares of the heat above. Our own correction for the longest sound waves, which phono3py's mesh samples poorly, gives 4% of the conductivity. In grains of 100 nm, whose walls scatter every phonon, it is 1.49 W/(m K), or 97% as much. That includes 0.46 W/(m K) of tunnelling, which was calculated again with the walls' scattering added to the modes' widths. Of the heat in those grains, tunnelling aside, half is carried below 180 cm⁻¹ and nine tenths below 288, and the lowest three branches carry 25%. Tunnelling isn't calculated again for the mean values without four-phonon scattering and with one isotope of each element, but is held at 0.46 W/(m K).", "By the fitted force constants, the lowest optical mode at Γ is 39 cm⁻¹, with 100% of its kinetic energy on F; and the lowest mode of the waves that double the cell, at X, is 46 cm⁻¹, moving the atoms mostly across the wavevector, with 100% of its kinetic energy on F. Under 40 cm⁻¹ the fit can be off by tens of cm⁻¹, and can hide a weak instability. A mode can be low because its atoms are heavy, so these shares needn't show which atom is held most loosely.", "At 300 K its phonons are strongly damped. Heat then also shifts their frequencies, which is left out, and can change the value by a third or more.", "A separate calculation of its harmonic spectrum, by frozen waves, found no imaginary mode at its own wavevectors.", "The remaining notes are on the crystal's structure and ground state.", "The magnetic order is undecided, since the lowest states are too close to rank with confidence.", "The gap depends on the order: in r²SCAN+U and on the same k-points, another state, with opposed spins and no net moment, has a gap that is 0.22 eV wider."]}, "run_times": {"this_property": ["Drawing of randomly displaced supercells: 1 s on 4 vCPUs (AMD EPYC).", "r²SCAN+U single point, 40 runs (spin-polarised): from 5 s (50 atoms, 4 k-points) to 37 s (50 atoms, 9 k-points) on 16 vCPUs, summing to 11 min.", "r²SCAN+U single point, 16 runs (spin-polarised): from 20 s to 41 s (both of those: 40 atoms, 4 k-points) on 4 vCPUs (Intel Xeon), summing to 9.2 min.", "PBEsol+U single point, 2 runs (10 atoms, spin-polarised): 6 s (4×4×4 k-mesh) and 7 s (6×6×6 k-mesh) on 4 vCPUs (Intel Xeon).", "PBEsol+U relaxation (10 atoms, 4×4×4 k-mesh, spin-polarised, 5 steps): 10 s on 4 vCPUs (Intel Xeon).", "PBEsol+U single point with band energies, 2 runs (10 atoms, 6×6×6 k-mesh, spin-polarised): 10 s (bands at 12 k-points) and 19 s (bands at 32 k-points) on 4 vCPUs (Intel Xeon).", "PBEsol+U DFPT permittivity and Born charges with their ground state (10 atoms, 4×4×4 k-mesh, further k-points of its own for the field's response, spin-polarised): 40 s on 4 vCPUs (Intel Xeon).", "phono3py and FourPhonon, phonon Boltzmann transport with three-phonon scattering and randomly sampled four-phonon processes, after a fit of force constants to given forces (10 atoms, 729 three-phonon q-points): 51 s on 16 vCPUs (AMD EPYC).", "Together these used 3.7 vCPU-hours."]}}